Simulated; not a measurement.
{"formula": "BaAgCmSe3", "space_group": "Cmcm", "property": "refractive index and optical absorption", "method": {"name": "r²SCAN+rVV10 by independent particles, moved to HSE06's gap, without excitons, local fields, phonons or spin–orbit coupling", "program": "dft", "known_error": "We have no test on magnets, and in our tests on 54 other crystals with direct gaps over 1.2 eV, it missed the refractive index measured below the gap by 3% on average."}, "notes": ["In a magnet one shift for all transitions is crude, and those within an ion's own shell, which colour many such crystals, are missing. If p, d or f levels of Cm form a band edge, spin–orbit coupling mixes them, which can brighten a weak or forbidden transition, though not one that parity forbids, and can shrink the spread between polarisations. r²SCAN+rVV10 misplaces the f levels of Cm, so the transitions from or to them are unreliable.", "Spin–orbit coupling, which is left out, narrows the band gap by an estimated 0.15 eV, and may move the onsets by as much.", "The onsets share the error of HSE06's gap. We have no test on such magnets, and in our tests on four magnetic dioxides of actinides HSE06 missed the measured gap by 0.3 eV on average.", "The remaining notes are on the crystal's structure and ground state.", "Nearly all the compounds of Cm from which the hull is built are copies of like elements' compounds, so a missing competing phase is likelier than usual.", "The gap in r²SCAN+rVV10 is typically 20 to 30% too narrow, by our tests.", "With spin–orbit coupling a gap in r²SCAN+rVV10 is usually too narrow, so it needn't be nearer the real one than the gap without.", "r²SCAN+rVV10 can choose the wrong magnetic order, or give one to a crystal that really has none."], "caution": "The crystal's structure or ground state is in some doubt; see the notes after the results.", "values": {"refractive_index_at_long_wavelengths": 2.61, "electronic_permittivity": 6.81, "refractive_index_at_589_nm": 2.83, "refractive_index_at_589_nm_by_polarisation": {"along a": 2.88, "along b": 2.78, "along c": 2.84}, "birefringence_at_long_wavelengths": 0.072, "birefringence_at_589_nm": 0.105, "abbe_number": null, "onset_of_direct_absorption_at_1_per_μm_eV": 2.61, "onset_above_band_gap_eV": 0.47, "onset_of_direct_absorption_at_10_per_μm_eV": 3.13, "direct_absorption_at_589_nm_per_μm": 0, "efficiency_of_an_ideal_solar_cell_0.5_μm_thick_by_direct_absorption_percent": 8.5}, "structure": {"cell": {"a": 4.296, "b": 14.134, "c": 10.801}, "sites": [["Ag", "4c", 0, 0.4697, 0.25], ["Ba", "4c", 0, 0.7502, 0.25], ["Cm", "4a", 0, 0, 0], ["Se", "4c", 0, 0.0799, 0.25], ["Se", "8f", 0, 0.3614, 0.0532]], "relaxed_in": "r²SCAN+rVV10", "starting_structure": "a guess, made by putting other elements into another crystal's structure, with its cell estimated from like compounds, by learned potentials and a fit to DFT's volumes"}, "ground_state": {"method": "r²SCAN+rVV10", "program": "dft", "energy_above_hull_meV_per_atom": 0, "magnetic_order": "antiferromagnetic"}, "notes_on_the_results": {"notes": ["Every transition is moved up by 0.42 eV, which makes the least direct gap 2.40 eV, as in HSE06. The band gap in HSE06 is 2.14 eV, and without phonons nothing is absorbed between the two.", "The transition across r²SCAN+rVV10's least direct gap is weak: its Kane energy 2|p|²/m is 0.09 eV, as a mean over polarisations (0.00 along a, 0.00 along b and 0.26 along c). The first transition at that point whose mean Kane energy is 1 eV or more lies 1.15 eV higher.", "Some polarisation reaches 1 per μm at 2.53 eV, and at 2.96 eV all of them do, a spread of 0.44 eV. By axis, it is first reached at 2.53 eV along a, 2.86 eV along b and 2.96 eV along c.", "Up to 9 eV, the mean ε₂, smoothed by 0.1 eV, has a peak of 9.8 at 5.0 eV.", "The mean index rises by 0.2415 from 656 to 486 nm, for an Abbe number of 7.6, which doesn't count, since the crystal absorbs at or near those wavelengths.", "Sunlight (AM1.5G) offers 11.8 mA/cm² above the band gap of 2.14 eV, of which a film 500 nm thick on a mirror, with no reflection at its front, absorbs 5.1 by direct transitions. With only the radiative loss of a perfect absorber with that gap, a film's efficiency would be 8.5%.", "The remaining notes are on the crystal's structure and ground state.", "The ground state's band edges weren't searched for again with spin–orbit coupling, so its gap with that may be too wide."]}, "run_times": {"this_property": ["HSE06 single point with band energies (24 atoms, 12 k-points, bands at 6 k-points, spin-polarised): 13 min on 32 vCPUs (Intel Xeon).", "PBEsol+U single point (24 atoms, 4 k-points, spin-polarised): 55 s on 4 vCPUs (Intel Xeon).", "HSE06 single point (24 atoms, 12 k-points, spin-polarised): 8.9 min on 32 vCPUs (Intel Xeon).", "r²SCAN+rVV10 single point with independent-particle optics, 2 runs (24 atoms, 72 k-points, spin-polarised): 2.5 min (1 k-point for the optics, 112 empty bands) and 81 min (185 empty bands, k·p interpolation between the k-points) on 16 vCPUs (Intel Xeon).", "Together these used 34 vCPU-hours."]}}